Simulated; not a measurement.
{"molecule": "OF", "what": "The cross section and rate for the ionisation of oxygen monofluoride by electrons, with its polarisability, in the gas", "formula": "FO", "about": "Each species is calculated as one molecule in vacuum, in its lowest form found. Molecules are chosen to fill series, and some have never been made.", "series": ["The ions of MF, in the gas", "The ions of OX, in the gas"], "method": {"structure": "The lowest form found of the neutral, a doublet, from starts that the learned potential OrbMol-v2 proposed. It was relaxed in ωB97X-D3(BJ), in PySCF.", "cross_section": "The binary-encounter-Bethe (BEB) model of Kim and Rudd (Phys. Rev. A 50, 3954), a formula with no fitted constant, on the binding and kinetic energies of Hartree–Fock orbitals from PySCF 2.15.1. Those are in def2-TZVP. The level with the largest share (100%) of the orbital that ωB97X-D3(BJ)'s ion lacks is moved to ωB97M-V's vertical ionisation energy, as is any that lies above that, and the others keep Hartree–Fock's energies, which are often too deep. The rates depend strongly on those levels, so they're rougher than the peak. It's the total over all the ions that a collision gives, but leaves out excitation followed by autoionisation. Orbitals of like energies are listed together.", "on_G₀W₀'s_levels": "The same sum, on ωB97X-D3(BJ)'s orbitals in that basis, with their binding energies from PySCF's G₀W₀ (density-fitted, by analytic continuation), and with no level moved. Each estimates a band of the photoelectron spectrum, without spin–orbit coupling, though beyond about 20 eV a real band often breaks up into satellites. Levels that DFT puts deeper than 40 eV only keep DFT's energies, and are marked so. A level's make-up is Löwdin's, in the free atoms' orbitals. Each spin has levels of its own, which only roughly stand for the ion's multiplets.", "dipole_and_polarisability": "ωB97M-V without its VV10 term, in PySCF, with all electrons in x2c-TZVPPall and diffuse functions. The polarisability is the electronic part alone, from the dipole in small static fields."}, "checks_against_measurements": ["On 13 measured peak cross sections of main-group molecules (etchants, CO2 and halides of Si, Ga, Ge and Sn), BEB on Hartree–Fock's levels is off by a mean of 1.54 Å² (20.6%), and it misses the limits that were set beforehand (20% in values, 50% in their differences, and 85% of those with the right sign). Its mean signed error is -9.8%, and its largest is 3.71 Å². Its differences between related molecules are 38% off, and 10 of the 11 that are clearly not zero have the right sign. On those 13, BEB on G₀W₀'s levels is off by 22.7%, and misses the limits too. On 7 more (alcohols, oxides of nitrogen and C2H2), which are too few to judge, the two are off by 12.5% and 20.6%, or 16.1% and 19.5% with a rough value for SiMe4.", "The rates, and the cross sections away from the peak, aren't checked.", "On 240 measured photoelectron bands up to 20 eV, of 50 small closed-shell molecules with no metal (matched in order), G₀W₀ is off by a mean of 0.24 eV (1.6%) and at most 1.0 eV, which passes the limit of 3% that was set beforehand. On 58 measured first bands of closed shells, many with heavy atoms, G₀W₀ is off by a mean of 0.15 eV (1.3%) and at most 0.5 eV, which passes the limit of 3% that was set beforehand. Radicals' aren't checked.", "On 16 measured polarisabilities (of hydrides, halides, three metallocenes and OsO4), ωB97M-V is off by a mean of 0.31 Å³ (3.6%), which passes the limit of 6% that was set beforehand, as do its trends. It had no case like this one, so this counts as unchecked."], "vertical_ionisation_energy_eV": {"ωB97M-V": 13.01, "PBE0-D3(BJ)": 12.98, "r²SCAN-D4": 12.75, "B2GP-PLYP-D3(BJ)": 13.05, "CCSD(T)": 12.89}, "Hartree–Fock_orbitals_[binding_eV,kinetic_eV,electrons]": [[14.6, 82.2, 1, "moved to the ionisation energy"], [15.7, 86.5, 1], [17.4, 92.3, 1], [19.3, 82.8, 1], [20.0, 79.3, 2], [21.3, 78.4, 2], [22.7, 74.7, 1], [32.3, 93.4, 1], [36.0, 101.9, 1], [46.8, 96.5, 2], [564.3, 794.8, 2], [718.0, 1013.5, 2]], "BEB_cross_section_Å²": {"15 eV": 0.0382, "20 eV": 0.216, "30 eV": 0.898, "50 eV": 1.77, "70 eV": 2.18, "100 eV": 2.4, "200 eV": 2.27, "500 eV": 1.53, "1000 eV": 0.985}, "its_peak": {"eV": 122, "Å²": 2.43}, "BEB_rate_coefficient_for_Maxwellian_electrons_m³_per_s": {"kT = 2 eV": {"value": 6.1e-18, "with_the_methods'_highest_and_lowest_ionisation_energies": [6e-18, 6.9e-18]}, "kT = 3 eV": {"value": 9e-17, "with_the_methods'_highest_and_lowest_ionisation_energies": [8.9e-17, 9.7e-17]}, "kT = 5 eV": {"value": 1e-15, "with_the_methods'_highest_and_lowest_ionisation_energies": [1e-15, 1.1e-15]}, "kT = 10 eV": {"value": 8.7e-15, "with_the_methods'_highest_and_lowest_ionisation_energies": [8.7e-15, 8.9e-15]}}, "on_G₀W₀'s_levels": {"G₀W₀_levels_[binding_eV,kinetic_eV,electrons,make-up]": [[13.0, 83.0, 1, "75% O 2p, 25% F 2p"], [13.7, 85.5, 1, "72% O 2p, 28% F 2p"], [15.0, 90.0, 1, "61% O 2p, 39% F 2p"], [17.8, 79.8, 1, "84% F 2p"], [18.9, 78.7, 2, "74% F 2p, 26% O 2p"], [19.6, 80.1, 2, "54% F 2p, 36% O 2p"], [20.1, 83.7, 1, "47% F 2p, 36% O 2p"], [29.5, 98.5, 1, "62% O 2s, 21% F 2s"], [31.2, 102.3, 1, "63% O 2s, 24% F 2s"], [40.0, 96.5, 1, "67% F 2s, 21% O 2s", "DFT's"], [41.3, 96.9, 1, "70% F 2s"], [527.1, 794.0, 2, "100% O 1s", "DFT's"], [676.6, 1012.9, 2, "100% F 1s", "DFT's"]], "BEB_cross_section_Å²": {"15 eV": 0.0611, "20 eV": 0.349, "30 eV": 1.17, "50 eV": 2.14, "70 eV": 2.57, "100 eV": 2.78, "200 eV": 2.58, "500 eV": 1.72, "1000 eV": 1.1}, "its_peak": {"eV": 116, "Å²": 2.8}, "BEB_rate_coefficient_for_Maxwellian_electrons_m³_per_s": {"kT = 2 eV": 9.7e-18, "kT = 3 eV": 1.4e-16, "kT = 5 eV": 1.4e-15, "kT = 10 eV": 1.1e-14}, "agreement": "Its first level, at 12.98 eV, is within 1% of ωB97M-V's vertical ionisation energy. Its peak is 15% above that on Hartree–Fock's levels, and its rate at kT = 3 eV is 53% above theirs."}, "in_ωB97M-V": {"dipole_moment_D": 0.05, "mean_polarisability_Å³": 1.41}, "atoms_in_ωB97X-D3(BJ)_Å": "O 0.000 0.000 0.000; F -0.193 0.331 1.278", "run_times": ["ωB97X-D3(BJ) relaxations of a neutral species, with its vibrations, and its single points in four functionals and with spin–orbit coupling, and its ions at that structure, its Hartree–Fock orbitals and its dipole in small fields, in PySCF (2 atoms): 31 s on 4 vCPUs (AMD EPYC).", "ωB97X-D3(BJ) single points of a neutral and its cation, with the neutral's Hartree–Fock orbitals and G0W0 levels, in PySCF (2 atoms): 7 s on 4 vCPUs (AMD EPYC)."]}